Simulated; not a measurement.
{"formula": "SbTeSe", "space_group": "C2/m", "property": "Bader charges", "method": {"name": "r²SCAN+rVV10, with Bader's analysis of the density", "program": "our DFT code", "known_error": "In our tests on over 100 crystals, our DFT code's and VASP's mean charges of an element differed by 0.01 e in the median, and by about 0.3 e at most, in perchlorates, where our DFT code's match a calculation with all the electrons."}, "notes": ["A Bader charge is not an oxidation state: in a salt it's usually smaller, and in an alloy it also counts how the atoms share the space.", "Our own script averages the atoms' charges, and gives any maximum of the density on a bond between two like atoms of a non-metal or metalloid to those atoms.", "Electrons between the atoms, as in an electride, count as an atom's unless the density has a maximum there.", "The values leave out spin–orbit coupling."], "caution": "The crystal's structure or ground state is in some doubt; see the notes after the results.", "values": {"mean_charges_e": {"Sb": 0.81, "Te": -0.19, "Se": -0.62}, "mean_basin_volumes_Å3": {"Sb": 24.0, "Te": 36.0, "Se": 31.5}}, "structure": {"cell": {"a": 14.282, "b": 4.186, "c": 6.737, "beta": 114.72}, "sites": [["Sb", "4i", 0.2295, 0, 0.2387], ["Te", "4i", 0.4181, 0, 0.0624], ["Se", "4i", 0.1349, 0, 0.4889]], "relaxed_in": "r²SCAN+rVV10", "starting_structure": "a calculated one from the Alexandria database"}, "ground_state": {"method": "r²SCAN+rVV10", "program": "our DFT code", "energy_above_hull_meV_per_atom": 48, "magnetic_order": "none"}, "notes_on_the_results": {"notes": ["The remaining notes are on the crystal's structure and ground state.", "The ground state's bands, in r²SCAN+rVV10, touch or overlap only slightly, and that functional can close a real gap."]}, "run_times": {"this_property": ["Our DFT code, r²SCAN+rVV10 single point with Bader charges (6 atoms, 192 k-points): 20 s on 4 vCPUs (AMD EPYC)."]}}